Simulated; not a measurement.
{"formula": "C13H12CuN2O8", "space_group": "P-1", "property": "relaxed structure and formation energy", "method": {"name": "r²SCAN+rVV10", "program": "dft", "known_error": "On molecular and organic crystals with hydrogen in our tests, none with a Hubbard U, it put 14 formation energies 0.1 eV per atom below their measured enthalpies, and made volumes 5% too small, on average. Its competing phases and elements may have used any of our builds. Put on one zero, their energies agreed within 0.13 meV per atom in nine of ten, but about one magnetic run in fifty ended in another state."}, "notes": ["The hull is built from a list of measured and predicted phases of these elements, in the same method. Most of those were relaxed by a learned potential and then loosely by DFT, which in a few left the potential's cell as it was.", "In our tests the cohesive energies of 22 transition metals missed by 0.4 eV per atom on average, and a compound carries its elements' errors in proportion.", "The formation energy leaves out zero-point energy, which matters with so much hydrogen.", "The cohesive energy is relative to free atoms, and not to free molecules.", "An organic compound can lie far above the hull and still keep, since its bonds change only over high barriers.", "The groups are judged by their atoms' distances, and leave out bonds to metals.", "A label such as N1 counts that element's sites, in the structure's order.", "The formation energy is relative to N₂ molecules, H₂ molecules, fcc Cu, graphite and O₂ molecules.", "Our list of phases has no other structure of this formula, so none was compared.", "r²SCAN binds monovalent Cu in oxides too weakly against divalent Cu and the metal, by about 0.1 eV for each Cu atom in our test against measurement. So it makes Cu₂O unstable against CuO and Cu, though the real one is stable.", "Without a U, the gap in r²SCAN+rVV10 of a compound with moments on an open d shell can be several times too narrow.", "r²SCAN+rVV10 can choose the wrong magnetic order, or give one to a crystal that really has none."], "caution": "Some of these results are doubtful; see the notes after them.", "values": {"formation_energy_eV_per_atom": -0.502, "energy_above_hull_meV_per_atom": 181, "cohesive_energy_eV_per_atom": 5.08, "band_gap_eV": 1.82, "gap_is_direct": true, "least_direct_gap_eV": 1.82, "density_g_per_cm3": 1.91, "volume_Å3_per_atom": 9.39, "magnetic_order": "antiferromagnetic", "kind_of_order_is_decided_in_this_method": false, "net_moment_μB_per_formula_unit": 0.0, "covalent_groups_of_non_metals_per_formula_unit": {"C6H5NO2": 1, "C7H3NO4": 1, "H2O": 2}, "dimensions_of_bonding": 0, "is_polar": false, "nearest_neighbours_Å": {"H–O": 0.97, "H–C": 1.08, "C–O": 1.22, "N–C": 1.33, "C–C": 1.38, "N–Cu": 1.89}, "neighbours": {"N1 and N2": "2 C at 1.33 to 1.35 Å (119 to 123° apart) and 1 Cu at 1.89 to 1.94 Å", "H1, H2, H3, H5, H6, H9 and H12": "1 C at 1.08 to 1.09 Å", "H4 and H11": "1 O at 0.99 to 1.00 Å, facing 1 O at 1.57 to 1.69 Å (O–H···O 163 to 171°)", "H7, H8 and H10": "1 O at 0.97 to 0.98 Å, facing 1 O at 1.76 to 1.93 Å (O–H···O 155 to 177°)", "Cu": "2 N at 1.89 and 1.94 Å and 3 O (1 at 2.01, 1 at 2.02 and 1 at 2.21 Å) [distorted CuN₂O₃ square pyramid]", "C1, C2, C9, C10 and C13": "1 H at 1.08 to 1.09 Å and 2 C at 1.38 to 1.40 Å (C–C–C 118 to 121°)", "C3 and C7": "1 H at 1.08 Å, 1 N at 1.34 to 1.35 Å and 1 C at 1.38 to 1.39 Å (N–C–C 122°)", "C4": "3 C (2 at 1.39 and 1 at 1.48 Å)", "C5, C6 and C12": "2 O at 1.22 to 1.32 Å (124 to 125° apart) and 1 C at 1.48 to 1.51 Å", "C8 and C11": "1 N at 1.33 Å and 2 C at 1.39 to 1.51 Å", "O1": "1 H at 1.00 Å and 1 C at 1.32 Å", "O2, O4 and O7": "1 C at 1.22 to 1.24 Å", "O3 and O5": "1 C at 1.28 Å and 1 Cu at 2.01 to 2.02 Å (C–O–Cu 114°)", "O6": "2 H at 0.97 and 0.98 Å (105° apart)", "O8": "2 H at 0.97 and 0.99 Å (107° apart) and 1 Cu at 2.21 Å"}, "lowest_mixture_of_other_formulas": [{"formula": "NH4HCO3", "space_group": "Pccn", "share_of_atoms": 0.556, "formation_energy_eV_per_atom": -0.965, "structure_is_from": "the Materials Project"}, {"formula": "C", "share_of_atoms": 0.292}, {"formula": "H2O", "space_group": "R-3", "share_of_atoms": 0.083, "formation_energy_eV_per_atom": -1.067, "structure_is_from": "the Materials Project"}, {"formula": "CO2", "space_group": "Pa-3", "share_of_atoms": 0.042, "formation_energy_eV_per_atom": -1.384, "structure_is_from": "the Materials Project"}, {"formula": "Cu", "share_of_atoms": 0.028}], "energy_above_that_mixture_meV_per_atom": 181}, "structure": {"cell": {"a": 7.018, "b": 9.371, "c": 11.099, "alpha": 106.9, "beta": 91.2, "gamma": 103.48}, "sites": [["N", "2i", 0.1736, 0.1879, 0.485], ["N", "2i", 0.2954, 0.2794, 0.8374], ["H", "2i", 0.0315, 0.6648, 0.712], ["H", "2i", 0.009, 0.0954, 0.1316], ["H", "2i", 0.077, 0.3859, 0.516], ["H", "2i", 0.1468, 0.7632, 0.0104], ["H", "2i", 0.2445, 0.5393, 0.105], ["H", "2i", 0.2624, 0.9848, 0.4385], ["H", "2i", 0.3447, 0.5904, 0.6438], ["H", "2i", 0.3309, 0.6974, 0.3388], ["H", "2i", 0.3689, 0.3576, 0.1924], ["H", "2i", 0.4201, 0.7673, 0.671], ["H", "2i", 0.4048, 0.6491, 0.4529], ["H", "2i", 0.4374, 0.1204, 0.0454], ["Cu", "2i", 0.2772, 0.2467, 0.6608], ["C", "2i", 0.0323, 0.2552, 0.3181], ["C", "2i", 0.0551, 0.1219, 0.2311], ["C", "2i", 0.0924, 0.284, 0.4439], ["C", "2i", 0.136, 0.021, 0.2738], ["C", "2i", 0.1619, 0.875, 0.1867], ["C", "2i", 0.1936, 0.501, 0.839], ["C", "2i", 0.1948, 0.0584, 0.4018], ["C", "2i", 0.2545, 0.4051, 0.913], ["C", "2i", 0.2763, 0.4363, 0.0432], ["C", "2i", 0.345, 0.3333, 0.0908], ["C", "2i", 0.3557, 0.1771, 0.88], ["C", "2i", 0.3816, 0.0426, 0.7729], ["C", "2i", 0.3845, 0.2012, 0.0092], ["O", "2i", 0.13, 0.864, 0.0666], ["O", "2i", 0.148, 0.6221, 0.8917], ["O", "2i", 0.196, 0.4476, 0.7187], ["O", "2i", 0.2059, 0.7744, 0.223], ["O", "2i", 0.3435, 0.05, 0.6617], ["O", "2i", 0.4205, 0.6677, 0.6095], ["O", "2i", 0.4335, 0.9355, 0.7967], ["O", "2i", 0.4174, 0.6412, 0.3627]], "relaxed_in": "r²SCAN+rVV10", "before_relaxation": {"source": "a measured one from the Crystallography Open Database", "space_group": "P-1", "cell": {"a": 7.324, "b": 9.529, "c": 11.189, "alpha": 107.47, "beta": 92.82, "gamma": 101.55}, "sites": [["N", "2i", 0.1756, 0.183, 0.4785], ["N", "2i", 0.2964, 0.2767, 0.835], ["H", "2i", 0.0196, 0.6885, 0.7168], ["H", "2i", 0.0217, 0.0905, 0.1407], ["H", "2i", 0.0785, 0.3635, 0.4927], ["H", "2i", 0.1393, 0.7733, 0.0194], ["H", "2i", 0.2541, 0.5185, 0.0936], ["H", "2i", 0.2535, 0.9905, 0.4252], ["H", "2i", 0.3478, 0.5926, 0.6317], ["H", "2i", 0.3623, 0.697, 0.34], ["H", "2i", 0.3657, 0.3503, 0.1716], ["H", "2i", 0.3902, 0.7471, 0.6553], ["H", "2i", 0.4206, 0.6493, 0.4369], ["H", "2i", 0.4278, 0.1316, 0.0374], ["Cu", "2i", 0.2725, 0.2411, 0.6574], ["C", "2i", 0.0354, 0.2447, 0.3102], ["C", "2i", 0.0591, 0.1134, 0.2263], ["C", "2i", 0.095, 0.2748, 0.4352], ["C", "2i", 0.1383, 0.0153, 0.2687], ["C", "2i", 0.1657, 0.87, 0.1841], ["C", "2i", 0.1928, 0.4947, 0.8345], ["C", "2i", 0.1971, 0.0551, 0.3961], ["C", "2i", 0.258, 0.4024, 0.9093], ["C", "2i", 0.2816, 0.4323, 0.0392], ["C", "2i", 0.3467, 0.3308, 0.0848], ["C", "2i", 0.3562, 0.1764, 0.877], ["C", "2i", 0.3799, 0.0413, 0.7696], ["C", "2i", 0.3848, 0.2003, 0.0057], ["O", "2i", 0.1291, 0.8567, 0.0635], ["O", "2i", 0.1493, 0.6133, 0.888], ["O", "2i", 0.1913, 0.4386, 0.7147], ["O", "2i", 0.2111, 0.7743, 0.2204], ["O", "2i", 0.3376, 0.0481, 0.6597], ["O", "2i", 0.4031, 0.6633, 0.6058], ["O", "2i", 0.4321, 0.9369, 0.7935], ["O", "2i", 0.4365, 0.6488, 0.362]]}}, "measured": ["Measured at an unlisted temperature: a = 7.324 Å, b = 9.529 Å, c = 11.189 Å, α = 107.47°, β = 92.82° and γ = 101.55° (Chen et al., Acta Crystallographica E, 2011; COD 2230542). The relaxed volume is 6.7% smaller. In the measured cell, the relaxed fractional coordinates put every atom but H within 0.15 Å of its measured place, and every H within 0.29 Å. A measured place of H is often rough, above all where it was found with X-rays, which hardly see H and put it too near the atom that it is bonded to."], "notes_on_the_results": {"notes": ["DFT reaches this structure both by itself and after a learned potential has taken the relaxation's first steps. No distortion of lower symmetry was looked for, except any that an order of spins or orbitals brings, so the crystal may be unstable against one.", "The lowest orders that were compared lie within 1 meV per magnetic atom of each other, so in this method the crystal would order only below about 10 K, if at all, unless other pairs of spins couple more strongly.", "Its volume ends 7% smaller than in the measured structure from which it began. The calculation leaves out thermal and zero-point expansion.", "The strongest bonds, judged by their lengths, form separate CuC₁₃O₇N₂H₁₀ and H₂O groups, and the shortest contact between those is H–O at 1.57 Å. That joins two of one kind of part, and not parts of different kinds. Between atoms other than H it is O–O at 2.55 Å.", "The magnetic order is undecided, since the lowest states are too close to rank with confidence.", "The gap depends on the order: in r²SCAN+rVV10 and on the same k-points, another state, with a net moment of 1.0 μB per formula unit, has a gap that is 0.06 eV narrower.", "The band gap is direct, at the zone-boundary point k = (0, 0.5, −0.5). The valence bands are as high at Γ, to within 0.01 eV. The conduction bands are as low at the zone-boundary point k = (0, 0, 0.5), to within 0.01 eV. Here k is in the reciprocal axes of the conventional cell."]}, "run_times": {"relaxation_and_ground_state": ["The learned potential PET-MAD, first guess at the structure, which DFT may not use (72 atoms): 36 s on 4 vCPUs (Intel Xeon).", "r²SCAN+rVV10 single point, 25 runs: from 7 s (72 atoms, 12 k-points, spin-polarised, light settings) to 52 s (144 atoms, 9 k-points, spin-polarised, light settings) on 16 vCPUs, summing to 8.5 min.", "r²SCAN+rVV10 relaxation, 5 runs (72 atoms, spin-polarised): from 37 s (72 k-points, 2 steps) to 2.3 min (18 k-points, 12 steps) on 16 vCPUs, summing to 6.5 min.", "r²SCAN+rVV10 single point with band energies, 2 runs (72 atoms, 72 k-points, bands at 81 k-points, spin-polarised): 2.3 to 6.4 min each on 16 vCPUs.", "Together these used 6.4 vCPU-hours."]}}